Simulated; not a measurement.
{"material": "amorphous Zr₅₇Nb₄₃ oxide", "family": "optical oxide films and glasses", "design": {"base": "Zr", "second": "Nb", "second_percent": 43, "third": null, "third_percent": 0, "fourth": null, "fourth_percent": 0}, "nominal_atomic_percent": {"Nb": 13.37, "O": 68.9, "Zr": 17.73}, "method": "One cell of this glass, which learned potentials quenched from the melt and DFT then relaxed. One cell's values scatter about the glass's. Springs kept the hot anions from pairing. So fast a quench leaves more disorder than a real glass has, and the composition may really crystallise or unmix. VASP then calculated the cells in r²SCAN+rVV10 at one k-point, without spin. A cell counts as relaxed if no force is over 0.15 eV/Å. A learned potential proposes how the ions follow a strain or a field, and directions in which it slides are pinned. That can leave one cell's modulus a fifth too high. The moduli are Voigt's averages, an upper bound. Neighbours are counted within 1.32 times the cation's usual distance to its three nearest anions, and their means are over the cations. The mean bond length averages each kind of bond's median. The formation energy is from the elements' crystals and molecules, whose runs had their own cutoff and k-meshes, with no correction. The electrons' responses are plain r²SCAN's. The spectrum is of independent electrons on a finer mesh, with the empty bands raised by HSE06's shift. Tauc's line is fitted where α is 30,000 to 200,000 per cm, and no gap is given where it ends well below the cells' lowest transitions. The index is at 633 nm, from ε∞ in a finite field, with that spectrum's dispersion.", "check_against_measurements": {"summary": "Against measurements on dense films and bulk glasses of oxides and oxynitrides, this method's mean error, and its root-mean-square error in a change, were: density 1% low and 5% (45 cases); Young's modulus 18% low and 21% (29 cases); index 1% high and 3% (34 cases); dielectric constant κ 3% low and 37% (76 cases); Tauc gap 13% low and 23% (31 cases, and 1 with no value). Over amorphous materials of all sorts, they were 1% high and 2% for 50 bond lengths, and 1% high and 13% for 53 coordination numbers. No formation energy or thermal conductivity was compared.", "properties": {"density": {"bar": "met", "least_change_taken_as_resolved": "12%"}, "Young's modulus": {"bar": "missed, with an error in a change of 21% (23% among films), against a bar of 11% and 64% for predicting no change", "least_change_taken_as_resolved": "26%"}, "refractive index": {"bar": "missed, with an error in a change of 4.1% among films, against a bar of 3.5% and 19% for predicting no change", "least_change_taken_as_resolved": "7%"}, "dielectric constant κ": {"bar": "missed, with an error in a change of 37% (45% among films), against a bar of 15% and 90% for predicting no change", "least_change_taken_as_resolved": "57%"}, "Tauc gap": {"bar": "missed, with an error in a change of 23%, against a bar of 9% and 39% for predicting no change", "least_change_taken_as_resolved": "26%"}, "mean bond length": {"bar": "missed, with an error in a change of 2.7% among films, against a bar of 2% and 22% for predicting no change", "least_change_taken_as_resolved": "4%"}, "mean coordination number": {"bar": "missed, with an error in a change of 13% (15% among films), against a bar of 10% and 69% for predicting no change", "least_change_taken_as_resolved": "17%"}}}, "known_limit": "In the comparison with measurements, five of nine films with much La or Zr had a calculated κ of 1.6 to 1.8 times the measured one, though two of LaLuO₃ had a third too little. So a rise in κ that comes from adding either may not be real.", "atoms_in_the_cell": {"Nb": 14, "O": 71, "Zr": 18}, "density_g_per_cm3": 4.832, "youngs_modulus_gpa": 86.256, "mean_coordination": 6.094, "mean_bond_length_angstrom": 2.061, "formation_energy_ev_per_atom": -3.247, "static_dielectric_constant": 21.42, "refractive_index": 2.158, "tauc_gap_ev": 4.347, "bulk_modulus_gpa": 66.786, "shear_modulus_gpa": 33.569, "electronic_dielectric_constant": 4.457, "hse06_gap_between_levels_at_gamma_ev": 4.126, "failures": [], "structure_from_the_learned_potential": {"cubic_cell_side_angstrom": 11.298, "positions_angstrom": {"Nb": [[3.88, 5.004, 9.623], [5.928, 10.229, 6.622], [10.564, 2.065, 8.946], [9.45, 5.69, 2.467], [9.77, 4.829, 10.291], [10.798, 10.768, 3.552], [2.557, 0.932, 8.475], [9.605, 8.707, 6.2], [1.48, 8.658, 8.547], [3.969, 6.294, 1.869], [1.403, 4.485, 1.292], [2.744, 5.607, 6.262], [10.411, 5.696, 7.064], [8.91, 8.23, 9.253]], "O": [[10.971, 8.648, 8.262], [9.315, 1.575, 1.651], [8.268, 1.729, 7.959], [1.11, 9.061, 1.462], [10.775, 1.316, 7.277], [0.773, 5.087, 6.695], [1.094, 1.816, 9.338], [2.898, 4.673, 8.157], [0.949, 0.386, 2.829], [3.903, 1.701, 3.483], [1.884, 6.49, 1.676], [3.268, 8.336, 2.657], [5.921, 8.495, 5.766], [2.989, 1.6, 6.847], [1.538, 2.667, 1.065], [10.829, 7.132, 2.424], [11.201, 4.547, 2.405], [5.261, 5.116, 1.146], [2.725, 4.925, 11.043], [7.125, 3.04, 1.542], [8.179, 7.009, 2.775], [10.348, 3.901, 8.499], [6.965, 6.2, 5.431], [5.987, 11.297, 8.182], [5.681, 3.698, 4.223], [1.726, 8.272, 10.37], [10.015, 6.294, 9.01], [4.113, 10.798, 1.911], [5.096, 3.616, 9.689], [5.064, 6.619, 3.32], [10.213, 10.467, 5.638], [5.898, 8.762, 8.203], [7.513, 10.888, 5.994], [8.202, 2.485, 5.322], [8.841, 9.86, 8.016], [4.108, 7.491, 0.326], [6.924, 4.853, 7.645], [6.629, 11.172, 1.081], [10.762, 7.244, 5.904], [8.977, 5.375, 0.71], [9.856, 1.084, 4.166], [4.365, 2.045, 0.966], [8.527, 7.481, 7.348], [5.828, 2.762, 6.693], [3.141, 4.482, 2.367], [4.026, 1.191, 9.45], [9.601, 10.034, 2.352], [4.951, 6.528, 9.232], [9.877, 8.231, 10.917], [2.254, 10.371, 8.169], [6.669, 1.307, 3.441], [6.753, 1.43, 10.268], [4.472, 6.218, 6.551], [7.746, 9.626, 10.352], [4.825, 11.196, 5.382], [8.514, 8.489, 4.847], [10.309, 3.105, 10.866], [9.229, 4.775, 6.119], [2.588, 11.295, 0.162], [2.162, 6.588, 4.765], [0.172, 5.504, 11.197], [6.671, 8.079, 0.83], [7.477, 7.121, 9.577], [0.59, 9.36, 4.215], [8.567, 4.385, 3.532], [4.625, 9.813, 10.647], [2.179, 7.361, 7.552], [8.046, 3.876, 10.014], [9.459, 0.864, 10.046], [3.139, 3.975, 5.448], [6.64, 9.52, 3.164]], "Zr": [[2.544, 1.126, 1.824], [7.162, 4.21, 5.637], [5.206, 3.403, 2.228], [7.77, 9.576, 1.338], [6.244, 6.906, 7.343], [3.054, 9.292, 0.816], [8.348, 2.246, 0.112], [6.651, 3.074, 8.582], [0.245, 7.559, 0.478], [9.128, 0.912, 6.12], [4.296, 2.383, 5.383], [5.747, 8.132, 10.356], [6.685, 7.597, 4.009], [8.378, 2.327, 3.22], [1.43, 7.807, 3.356], [4.971, 0.455, 11.184], [7.794, 11.265, 9.078], [5.468, 11.136, 3.346]]}}, "structure_relaxed_by_dft": {"cubic_cell_side_angstrom": 11.191, "positions_angstrom": {"Nb": [[3.923, 5.373, 9.828], [5.771, 10.093, 6.69], [10.158, 2.142, 8.984], [9.508, 5.612, 2.672], [9.21, 4.887, 10.295], [10.761, 10.648, 3.482], [1.938, 1.144, 8.101], [9.544, 8.589, 6.132], [1.52, 8.594, 8.418], [4.01, 5.994, 1.863], [1.333, 4.321, 1.331], [2.721, 5.792, 6.369], [10.177, 5.668, 7.071], [9.153, 8.091, 9.235]], "O": [[10.99, 8.14, 7.901], [8.721, 0.926, 1.615], [8.344, 1.755, 7.875], [1.308, 8.84, 1.387], [10.834, 1.349, 7.295], [0.766, 5.366, 6.892], [0.825, 2.113, 9.354], [2.775, 5.632, 8.464], [0.896, 0.33, 2.568], [3.754, 1.664, 3.401], [1.946, 6.281, 1.701], [3.472, 7.977, 2.529], [5.591, 8.535, 5.622], [2.517, 1.595, 6.428], [1.467, 2.529, 1.007], [10.867, 7.061, 2.372], [11.16, 4.429, 2.658], [5.231, 4.831, 0.954], [2.736, 4.77, 11.107], [7.174, 3.1, 1.535], [8.347, 6.962, 3.12], [9.907, 3.96, 8.51], [6.929, 6.212, 5.237], [5.529, 10.943, 8.395], [5.532, 3.658, 4.164], [1.934, 7.995, 10.185], [10.13, 6.222, 9.175], [3.812, 10.46, 2.185], [4.73, 3.787, 9.288], [5.267, 6.348, 3.169], [10.11, 10.364, 5.535], [6.445, 8.677, 8.107], [7.441, 10.89, 6.556], [7.904, 2.23, 5.188], [9.082, 9.678, 8.01], [4.237, 7.086, 0.142], [7.001, 4.848, 7.408], [6.58, 0.118, 0.46], [10.403, 7.055, 5.521], [8.92, 5.424, 0.934], [9.88, 1.146, 4.087], [4.389, 1.805, 0.778], [8.649, 7.176, 7.385], [5.651, 2.746, 6.596], [3.225, 4.263, 2.451], [3.493, 1.302, 9.002], [9.576, 9.755, 2.396], [5.425, 6.501, 9.122], [10.318, 8.489, 10.628], [1.649, 10.461, 8.236], [6.349, 1.374, 3.115], [6.498, 1.561, 9.727], [4.53, 6.157, 6.535], [7.837, 9.423, 10.266], [4.798, 0.087, 5.499], [8.11, 8.609, 5.109], [9.718, 3.035, 10.845], [9.271, 4.53, 6.029], [2.783, 10.997, 11.186], [2.201, 6.603, 4.768], [0.146, 5.245, 0.052], [6.754, 8.194, 1.159], [7.928, 6.832, 10.013], [0.745, 9.331, 4.172], [8.466, 4.235, 3.57], [4.802, 9.531, 10.564], [2.569, 7.927, 7.164], [7.587, 3.994, 9.988], [9.163, 0.714, 9.96], [3.02, 4.082, 5.716], [6.66, 9.785, 3.138]], "Zr": [[2.585, 0.974, 1.646], [7.135, 4.194, 5.421], [5.146, 3.145, 2.164], [7.78, 9.943, 1.32], [6.305, 6.832, 7.131], [3.235, 9.009, 0.735], [7.874, 1.957, 0.078], [6.375, 3.187, 8.426], [0.424, 7.297, 0.394], [9.214, 0.977, 6.086], [4.097, 2.479, 5.336], [6.127, 7.942, 10.421], [6.631, 7.694, 3.777], [8.239, 2.172, 3.155], [1.514, 7.734, 3.278], [4.735, 0.398, 10.44], [7.666, 10.993, 8.802], [5.155, 11.078, 3.486]]}}, "run_times": ["melt and quench on the learned potential PET-MAD-S 1.6 (with VASP's single points, to correct its pressure), 5 runs (103 atoms): 8,200 to 8,566 s each on 4 vCPUs (AMD EPYC).", "r²SCAN+rVV10 relaxation in VASP, 6 runs (96 to 103 atoms): 371 to 1,684 s each on 16 vCPUs (AMD EPYC, Intel Xeon).", "r²SCAN response to a field in VASP, 4 runs (96 to 103 atoms): 1,379 to 4,146 s each on 16 vCPUs (AMD EPYC, Intel Xeon).", "r²SCAN response to a field in VASP (again, by damped steps, as the Born charges had missed their sum rule) (103 atoms): 5,649 s on 16 vCPUs (AMD EPYC).", "r²SCAN+rVV10 force constants in VASP, 4 runs (96 to 103 atoms): 750 to 791 s each on 16 vCPUs (AMD EPYC).", "r²SCAN+rVV10 elastic constants in VASP, 6 runs (96 to 103 atoms): 924 to 1,528 s each on 16 vCPUs (AMD EPYC, Intel Xeon).", "HSE06 levels in VASP, 4 runs (96 to 103 atoms): 187 to 615 s each on 16 vCPUs (AMD EPYC).", "r²SCAN optical spectrum in VASP, 4 runs (96 to 103 atoms): 682 to 1,029 s each on 16 vCPUs (AMD EPYC, Intel Xeon).", "melt and quench on the learned potential PET-MAD-S 1.6 (96 atoms): 7,180 s on 4 vCPUs (AMD EPYC)."]}